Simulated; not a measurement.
{"formula": "RbCuRuCl6", "space_group": "C2", "property": "band gap", "method": {"name": "HSE06, without phonons or spin–orbit coupling", "program": "dft", "known_error": "In our tests on 44 magnetic insulators of 3d metals, HSE06 missed the measured gap, mostly an edge of absorption, by 0.7 eV on average, and was usually too wide."}, "notes": ["The least direct gap is taken within one spin.", "An atomic sphere holds only a third to three quarters of a 4d or 5d ion's spin.", "Coordinates of k are in the reciprocal axes of the conventional cell.", "The remaining notes are on the crystal's structure and ground state.", "r²SCAN binds monovalent Cu in halides too weakly against divalent Cu and the metal, by 0.3 to 0.5 eV for each Cu atom in our tests against measurement. So it makes the real CuCl, CuBr and CuI unstable, and halides with less Cu too stable.", "r²SCAN+rVV10 can choose the wrong magnetic order, or give one to a crystal that really has none."], "caution": "The crystal's structure or ground state is in some doubt; see the notes after the results.", "values": {"band_gap_eV": 1.74, "gap_type": "indirect", "valence_top_at": "zone-boundary point k = (0, 1, 0)", "conduction_bottom_at": "zone-boundary point k = (0, 1, 0.5)", "least_direct_gap_eV": 1.8, "least_direct_gap_at": "zone-boundary point k = (0, 1, 0.5)", "sizes_of_the_largest_moments_within_atomic_spheres_μB": {"Ru": 0.74, "Cu": 0.67}}, "structure": {"cell": {"a": 6.424, "b": 10.431, "c": 7.266, "beta": 92.86}, "sites": [["Rb", "2a", 0, 0, 0], ["Cu", "2b", 0, 0.3054, 0.5], ["Ru", "2b", 0, 0.6454, 0.5], ["Cl", "4c", 0.1334, 0.4719, 0.6867], ["Cl", "4c", 0.1587, 0.7892, 0.7044], ["Cl", "4c", 0.1926, 0.1524, 0.6647]], "relaxed_in": "r²SCAN+rVV10", "starting_structure": "a calculated one from the Alexandria database"}, "ground_state": {"method": "r²SCAN+rVV10", "program": "dft", "energy_above_hull_meV_per_atom": 47, "band_gap_eV": 0.45, "magnetic_order": "ferromagnetic", "kind_of_order_is_decided_in_this_method": false}, "notes_on_the_results": {"notes": ["Both edges belong to the minority spin.", "The remaining notes are on the crystal's structure and ground state.", "The crystal's relaxation began in space group P312 with 9 atoms in the primitive cell, and didn't keep that symmetry.", "The magnetic order is undecided, since an order that lay near or below parallel spins in rougher runs has no final run on this structure.", "The ground state leaves out spin–orbit coupling, which is strong on Ru, and can change or remove the moments, and with them the order and any gap."]}, "run_times": {"this_property": ["HSE06 single point with band energies (9 atoms, 32 k-points, bands at 6 k-points, spin-polarised): 34 s on 16 vCPUs (AMD EPYC)."]}}